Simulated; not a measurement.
{"formula": "CsBa2Cr2F11", "space_group": "I4/mmm", "property": "electric field gradients and quadrupole couplings", "method": {"name": "r²SCAN+U (U = 1 eV on Cr)", "program": "dft", "known_error": "In our tests on 74 crystals, none a known magnet or with a U, 83 quadrupole couplings lay typically 10% from the measured ones, but small ones can be far off, and in four salts with nearly degenerate d orbitals Fe's Mössbauer splittings were mostly 1.6 to 3 times too large."}, "notes": ["The gradients are for atoms at rest. Vzz is the tensor's principal value of largest size. A coupling is the size of eQVzz/h, for the isotope's tabulated quadrupole moment Q (Stone, IAEA, INDC(NDS)-0833, 2021). A site's number counts its element's sites in the structure's order.", "The gradients are those of the magnetic state, whose order, uneven filling of the orbitals or slight distortion can give a site a gradient or an asymmetry that the structure's symmetry forbids. Where it makes a site's atoms differ, the largest is given. An NQR line leaves out the hyperfine field of that order, which would split it.", "The remaining notes are on the crystal's structure and ground state.", "In our tests on five chlorides and bromides, the gap in r²SCAN with a U was up to 1.5 eV too narrow. We have tested no fluoride, whose gap may be several eV too narrow.", "r²SCAN+U can choose the wrong magnetic order, or give one to a crystal that really has none."], "structure": {"cell": {"a": 6.022, "c": 15.205}, "sites": [["Cs", "2a", 0, 0, 0], ["Ba", "4d", 0, 0.5, 0.25], ["Cr", "4e", 0, 0, 0.3736], ["F", "2b", 0, 0, 0.5], ["F", "4e", 0, 0, 0.2486], ["F", "16m", 0.2238, 0.2238, 0.3654]], "relaxed_in": "r²SCAN+U (U = 1 eV on Cr)", "starting_structure": "a measured one from the Crystallography Open Database"}, "values": {"sites": {"Cs": {"Vzz_1e21_V_per_m2": -5.23, "asymmetry": 0.0, "isotope": "133Cs", "quadrupole_coupling_size_MHz": 0.434, "highest_NQR_line_MHz": 0.093}, "Ba": {"Vzz_1e21_V_per_m2": -1.41, "asymmetry": 0.0, "Vzz_axis": "along c", "isotope": "137Ba", "quadrupole_coupling_size_MHz": 8.06, "highest_NQR_line_MHz": 4.03}, "Cr": {"Vzz_1e21_V_per_m2": 1.09, "asymmetry": 0.0, "isotope": "53Cr", "quadrupole_coupling_size_MHz": 3.95, "highest_NQR_line_MHz": 1.98}, "F1": {"Vzz_1e21_V_per_m2": 12.7, "asymmetry": 0.0}, "F2": {"Vzz_1e21_V_per_m2": 6.65, "asymmetry": 0.0}, "F3": {"Vzz_1e21_V_per_m2": 6.67, "asymmetry": 0.1}}}, "ground_state": {"method": "r²SCAN+U", "program": "dft", "energy_above_hull_meV_per_atom": 0, "magnetic_order": "antiferromagnetic"}, "run_times": {"this_property": ["r²SCAN+U single point with electric field gradients (16 atoms, 147 k-points, spin-polarised): 71 s on 4 vCPUs (AMD EPYC)."]}}